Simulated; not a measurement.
{"formula": "MnC5O5I", "space_group": "Cmcm", "property": "relaxed structure and formation energy", "method": {"name": "r²SCAN+U+rVV10 (U = 1.7 eV on Mn)", "program": "dft", "known_error": "On crystals of molecules or chains in our tests, it missed measured formation enthalpies by 0.07 eV per atom and volumes by 3% on average. Its competing phases and elements may have used any of our builds. Put on one zero, their energies agreed within 0.13 meV per atom in nine of ten, but about one magnetic run in fifty ended in another state."}, "notes": ["The values with spin–orbit coupling rest on a further run, with no atom moved. All the others leave it out.", "The hull is built from a list of measured and predicted phases of these elements, in the same method. Most of those were relaxed by a learned potential and then loosely by DFT, which in a few left the potential's cell as it was.", "The energies of the metals with a U, and of O₂, F₂ and Cl₂, each have a shift that is fitted to measured formation enthalpies.", "A label such as C1 counts that element's sites, in the structure's order.", "Our list of phases has no other structure of this formula, so none was compared.", "In our tests on oxides, the gap in r²SCAN with a U missed measured ones by 0.5 eV on average, and was about as often too wide as too narrow.", "With spin–orbit coupling a gap in r²SCAN+U+rVV10 is usually too narrow, so it needn't be nearer the real one than the gap without."], "values": {"formation_energy_eV_per_atom": -0.645, "energy_above_hull_meV_per_atom": 478, "band_gap_eV": 2.9, "gap_is_direct": false, "least_direct_gap_eV": 3.01, "density_g_per_cm3": 2.61, "volume_Å3_per_atom": 17.05, "magnetic_order": "none", "formation_energy_with_spin_orbit_eV_per_atom": -0.644, "band_gap_with_spin_orbit_eV": 2.7, "least_direct_gap_with_spin_orbit_eV": 2.77, "dimensions_of_bonding": 0, "is_polar": false, "nearest_neighbours_Å": {"C–O": 1.14, "Mn–C": 1.82, "Mn–I": 2.73}, "neighbours": {"Mn": "5 C (1 at 1.82 and 4 at 1.86 Å) and 1 I at 2.73 Å [MnC₅I octahedron, angles 86 to 94°]", "C1": "1 O at 1.14 Å and 1 Mn at 1.82 Å (O–C–Mn 180°)", "C2": "1 O at 1.14 Å and 1 Mn at 1.86 Å (O–C–Mn 177°)", "O1": "1 C at 1.14 Å", "O2": "1 C at 1.14 Å", "I": "1 Mn at 2.73 Å"}, "shortest_distances_of_other_pairs_Å": {"Mn–O": 2.96}, "lowest_mixture_of_other_formulas": [{"formula": "MnCO3", "space_group": "R-3c", "share_of_atoms": 0.417, "formation_energy_eV_per_atom": -1.842, "structure_is_from": "the Materials Project"}, {"formula": "CO2", "space_group": "Pa-3", "share_of_atoms": 0.25, "formation_energy_eV_per_atom": -1.419, "structure_is_from": "the Materials Project"}, {"formula": "C", "share_of_atoms": 0.25}, {"formula": "I2", "share_of_atoms": 0.083}], "energy_above_that_mixture_meV_per_atom": 478}, "measured": ["Measured at 150 K: a = 7.478 Å, b = 10.810 Å and c = 10.731 Å (Blake et al., Acta Crystallographica C, 1992; COD 2000638). The relaxed volume is 5.7% smaller. In the measured cell, the relaxed fractional coordinates put every atom within 0.08 Å of its measured place.", "Measured: volume 18.07 Å³/atom (150 K, diffraction)."], "structure": {"cell": {"a": 7.407, "b": 10.693, "c": 10.333}, "sites": [["Mn", "4c", 0, 0.1483, 0.25], ["C", "4c", 0, 0.3184, 0.25], ["C", "16h", 0.181, 0.1362, 0.1252], ["O", "4c", 0, 0.4251, 0.25], ["O", "16h", 0.2053, 0.3746, 0.5523], ["I", "4c", 0, 0.8933, 0.25]], "relaxed_in": "r²SCAN+U+rVV10 (U = 1.7 eV on Mn)", "before_relaxation": {"source": "a measured one from the Crystallography Open Database", "space_group": "Cmcm", "cell": {"a": 7.478, "b": 10.81, "c": 10.731}, "sites": [["Mn", "4c", 0, 0.1426, 0.25], ["C", "4c", 0, 0.3132, 0.25], ["C", "16h", 0.1805, 0.1331, 0.1274], ["O", "4c", 0, 0.4179, 0.25], ["O", "16h", 0.2096, 0.3743, 0.5568], ["I", "4c", 0, 0.8934, 0.25]]}}, "notes_on_the_results": {"notes": ["DFT reaches this structure both by itself and after a learned potential has taken the relaxation's first steps. No distortion of lower symmetry was looked for, except any that an order of spins or orbitals brings, so the crystal may be unstable against one.", "Its volume ends 6% smaller than in the measured structure from which it began. The calculation leaves out thermal and zero-point expansion.", "The strongest bonds, judged by their lengths, form separate MnC₅O₅I groups, and the shortest contact between those is O–O at 2.89 Å.", "The formation energy is relative to Mn's fitted energy, graphite, O₂'s fitted energy and solid I₂.", "No moments survive from a start with parallel spins.", "Occupations of the d shells' natural orbitals, out of 1 for each spin, with U = 1.7 eV on Mn: Mn, 0.77 × 2, 0.72, 0.38, 0.37 in both spins.", "The band gap is indirect, from Γ to the zone-boundary point k = (0, 1, 0). The least direct gap lies at the zone-boundary point k = (0, 1, 0). Here k is in the reciprocal axes of the conventional cell."]}, "run_times": {"relaxation_and_ground_state": ["r²SCAN+U+rVV10 single point, 2 runs (24 atoms, 18 k-points): 16 s and 54 s (spin-polarised) on 4 vCPUs (Intel Xeon).", "r²SCAN+U+rVV10 single point (24 atoms, 32 k-points, spin-polarised): 19 s on 16 vCPUs (Intel Xeon).", "r²SCAN+U+rVV10 relaxation, 5 runs (24 atoms): from 6 s (32 k-points, 2 steps) to 28 s (18 k-points, 10 steps) on 16 vCPUs, summing to 66 s.", "r²SCAN+U+rVV10 single point with band energies, 2 runs (24 atoms, 96 k-points): 6 s (bands at 8 k-points) and 21 s (bands at 54 k-points) on 16 vCPUs (Intel Xeon).", "r²SCAN+U+rVV10+SOC single point with band energies, 2 runs (24 atoms, 18 k-points): 14 s (with a search for the band edges over many further k-points) and 21 s (bands at 12 k-points) on 16 vCPUs (Intel Xeon).", "Together these used 44 vCPU-minutes."]}}